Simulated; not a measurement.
{"formula": "Ag7Te3Se", "space_group": "Cm", "property": "plasma frequency and Fermi velocity", "method": {"name": "r²SCAN+rVV10", "program": "The DFT code and BoltzTraP2 26.3.1", "known_error": "In our tests on 28 metals, its plasma frequencies missed the measured ones by 13% in the median and were mostly too high, most of all in the magnets Fe and FeSn, at 1.7 and 2.6 times the measured."}, "notes": ["BoltzTraP2 interpolated the bands from 589 irreducible k-points. The sums over the Fermi surface are at 300 K, without spin–orbit coupling. The plasma frequency is Drude's, unscreened. All electrons are taken to have one mean free path λ, which isn't calculated. Correlations that make electrons heavier are left out."], "values": {"plasma_frequency_eV": 2.6, "rms_fermi_velocity_1e5_m_per_s": 3.96, "resistivity_times_mean_free_path_1e-16_ohm_m2": 31.2, "lowest_plasma_frequency_eV": 2.03, "highest_plasma_frequency_eV": 3.1, "resistivity_times_mean_free_path_along_best_axis_1e-16_ohm_m2": 22.8, "resistivity_times_mean_free_path_along_worst_axis_1e-16_ohm_m2": 48.4}, "structure": {"cell": {"a": 9.333, "b": 9.114, "c": 7.679, "beta": 125.8}, "sites": [["Ag", "2a", 0, 0, 0], ["Ag", "2a", 0.2284, 0, 0.4685], ["Ag", "2a", 0.4606, 0, 0.9335], ["Ag", "4b", 0.0456, 0.2673, 0.4411], ["Ag", "4b", 0.2949, 0.2541, 0.9721], ["Te", "2a", 0.848, 0, 0.2341], ["Te", "4b", 0.4117, 0.264, 0.7034], ["Se", "2a", 0.3594, 0, 0.2097]], "relaxed_in": "r²SCAN+rVV10", "starting_structure": "a calculated one from the Alexandria database"}, "ground_state": {"method": "r²SCAN+rVV10", "program": "dft", "energy_above_hull_meV_per_atom": 45, "magnetic_order": "none"}, "notes_on_the_results": {"notes": ["The plasma frequency is 3.10 eV along b, 2.56 at 5° from the normal to the ab plane and 2.03 at 5° from a, with a root mean square of 2.60. On their own k-mesh, these sums have 0.40 states per eV and atom at the Fermi level.", "The resistivity times λ is 22.8 × 10⁻¹⁶ Ω m² along b, 31.7 normal to the ab plane and 48.4 along a, with a harmonic mean of 31.2."]}, "run_times": {"this_property": ["r²SCAN+rVV10 single point with band energies, 5 runs (11 atoms, 180 k-points): from 21 s (bands at 88 k-points) to 53 s (bands at 320 k-points) on 16 vCPUs (AMD EPYC), summing to 3.5 min.", "BoltzTraP2, band interpolation and Boltzmann transport, 3 runs (11 atoms, 4 bands): from 2 s (88 irreducible k-points) to 3 s (589 irreducible k-points) on 4 vCPUs (AMD EPYC), summing to 7 s.", "Together these used 57 vCPU-minutes."]}}